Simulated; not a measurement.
{"formula": "Y2NiPtO6", "space_group": "P2_1/c", "property": "band gap and magnetic moments under pressure", "method": {"name": "r²SCAN+U (U = 2.4 eV on Ni), from cells of slightly less and more volume with the shape and atoms relaxed, at 0 K", "program": "dft", "known_error": "In our tests of r²SCAN on nine mostly stiff crystals without moments, the gap's dE/d ln V was on average 1.0 eV from the measured one and its dE/dP 7 meV per GPa, though a soft crystal's error per GPa can be many times that, and those tests say nothing of a magnet's slopes."}, "notes": ["The slopes leave out spin–orbit coupling, which can change them.", "The remaining notes are on the crystal's structure and ground state.", "In our tests on oxides of divalent Mn or Ni, the gap in r²SCAN with a U was mostly too narrow, by up to 1.8 eV.", "r²SCAN+U can choose the wrong magnetic order, or give one to a crystal that really has none."], "caution": "Some of these results are doubtful; see the notes after them.", "values": {"gap_slope_with_pressure_meV_per_GPa": 3.3, "gap_slope_with_log_volume_eV": -0.61, "least_direct_gap_slope_with_log_volume_eV": -2.43, "log_moment_slope_with_log_volume": -0.01, "hydrostatic_bulk_modulus_GPa": 188}, "structure": {"cell": {"a": 5.278, "b": 5.7, "c": 9.252, "beta": 124.73}, "sites": [["Y", "4e", 0.2736, 0.078, 0.7495], ["Ni", "2a", 0, 0, 0], ["Pt", "2d", 0.5, 0, 0.5], ["O", "4e", 0.1276, 0.047, 0.2513], ["O", "4e", 0.2456, 0.6907, 0.0594], ["O", "4e", 0.3799, 0.1956, 0.0607]], "relaxed_in": "r²SCAN+U (U = 2.4 eV on Ni)", "starting_structure": "a calculated one from the Alexandria database"}, "ground_state": {"method": "r²SCAN+U", "program": "dft", "energy_above_hull_meV_per_atom": 23, "band_gap_eV": 2.2, "band_gap_with_spin_orbit_eV": 2.18, "magnetic_order": "ferromagnetic"}, "notes_on_the_results": {"notes": ["With 2% less and more volume (steps of 0.02 in ln V), and the shape and atoms relaxed, in the same magnetic order, the pressure changes by +3.93 and −3.58 GPa, which is a bulk modulus of 188 GPa. Each 1% of volume changes a by 0.42%, b by 0.17% and c by 0.43%, and the angles too.", "The r²SCAN+U gap changes by +10 meV when squeezed and by −14 meV when stretched, so dE/d ln V is −0.61 eV and dE/dP is 3.3 meV per GPa.", "The least direct gap changes by +49 meV when squeezed and by −49 meV when stretched, so its dE/d ln V is −2.43 eV and its dE/dP is 12.9 meV per GPa.", "The integral of the spin density's size, which is 0.21 μB per atom, changes by +0.02% when squeezed and by −0.02% when stretched, so d ln m/d ln V is −0.01. The net moment doesn't change.", "A slope of under 1 eV in the volume is within the method's error, so even its sign is unsure."]}, "run_times": {"this_property": ["r²SCAN+U relaxation in a fixed cell, 9 runs (20 atoms, 180 k-points, spin-polarised): from 16 s (1 step) to 55 s (4 steps) on 16 vCPUs, summing to 5.2 min.", "r²SCAN+U single point with band energies, 3 runs (20 atoms, 180 k-points, spin-polarised): from 13 s (bands at 69 k-points) to 29 s (bands at 75 k-points) on 16 vCPUs, summing to 68 s.", "Together these used 1.7 vCPU-hours."]}}